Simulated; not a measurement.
{"title": "SiH₂Cl* → SiHCl* + H*, at the two atoms of one dimer (Ge–SiH₂Cl and Ge–Cl) on Si(001)-2×1", "sort": "decomposition of an adsorbed fragment", "process": "epitaxy on Si from the vapour, or its doping, pretreatment or contamination", "equation": "SiH₂Cl* → SiHCl* + H*", "surface": "Si(001)-2×1: rows of dimers, eight to a cell. It is clean but for the reacting site. The site is the two atoms of one dimer (Ge and Ge), of which the first bears SiH₂Cl and the second Cl. In the equation, * marks a group on the surface.", "series": [{"series": "decomposition of an adsorbed fragment, as the site's atoms change (reaction: SiH₂Cl* → SiHCl* + H*; crystal: Si; face: (001)-2×1; cover of the other sites: none; site: the two atoms of one dimer; other atom's group: Cl)", "what_changes": "the site's atoms", "here": "at the two atoms of one dimer (Ge–SiH₂Cl and Ge–Cl)"}, {"series": "decomposition of an adsorbed fragment, as the reaction changes (crystal: Si; face: (001)-2×1; cover of the other sites: none; other atom's group: Cl; at the two atoms of one dimer (Ge–SiH₂Cl and Ge–Cl))", "what_changes": "the reaction", "here": "SiH₂Cl* → SiHCl* + H*"}], "method": {"slab": "The slab has 7 atomic layers, and was built at the bulk's r²SCAN+rVV10 lattice constants. Its lowest two layers are held, as is the underside's ending of H. The top's reconstruction and cover were chosen, and weren't tested against others. For this record DFT relaxed all but the 64 held atoms of the slab's 149 (Ge₂Si₁₁₁H₃₄Cl₂), in a periodic cell of 15.37 by 15.37 Å at 90° (2.36 nm²) that is 25 Å high.", "dft": "Plane-wave PAW DFT in our DFT code, with a cutoff of 510 eV (around which the plane waves fade out), the single k-point (0.25, 0.25), Gaussian smearing of 0.02 eV and a dipole correction. Structures were converged on r²SCAN+rVV10's own forces, to 0.03 eV/Å unless a doubt says otherwise, by our optimiser, in which a learned potential only chooses the next point. Each energy is then a single point with a search for lower electronic states, magnetic ones included. The values in HSE06-D3(BJ), rev-vdW-DF2 and RPBE are such single points on r²SCAN+rVV10's structures, and not those methods' own minima or saddles. RPBE has no dispersion term, so can put a state that dispersion binds, as it does a large adsorbed molecule, far too high.", "search": "Paths were searched with the potential PET-MAD (PET-MAD-S 1.6, learned from r²SCAN without spin), with D3(BJ) added. From 13 choices of reacting atoms it relaxed 110 poses with the bonds half made, tried to climb from 18 of them to saddles, and drove the bonds from 10 other starts, and found 4 paths, repeats included. The choices were of these sorts: the group's H moves to a surface Si atom that is two bonds from its site, and its Si atom bonds to a surface Ge atom that is bonded to its site; the group's H moves to a surface Si atom that is two bonds from its site, and its Si atom bonds to a surface Si atom that is two bonds from its site; the group's H moves to a surface Si atom that is two bonds from its site, and its Si atom bonds to a surface Si atom that is three or more bonds from its site; the group's H moves to a surface Si atom that is three or more bonds from its site, and its Si atom bonds to a surface Ge atom that is bonded to its site; the group's H moves to a surface Si atom that is three or more bonds from its site, and its Si atom bonds to a surface Si atom that is two bonds from its site; the group's H moves to a surface Si atom that is three or more bonds from its site, and its Si atom bonds to a surface Si atom that is three or more bonds from its site. 3 of the lowest paths were then tried in DFT. The record gives one that runs downhill from the gas if there is one, and otherwise the lowest, preferring those without side reactions. Each saddle has a negative curvature in DFT, and was followed down on both sides. A lower path, or another reaction altogether, may exist.", "zero_point_terms": "They are harmonic, from the vibrations of 11 atoms at and around the reacting bonds, with all the others held. Each is for r²SCAN+rVV10's own states, and needn't suit a method whose value is between others.", "warnings": "The optimiser's points go through the program's interface for dynamics, which can warn of a trajectory's energy whenever the search jumps to an unrelated structure. A real change of electronic state at a given structure shows against its single point, and is then listed as a doubt."}, "known_errors": ["This sort of step missed our check against measurements. Against a barrier that we estimated from the measured lifetime of SiH₃ on Si(001) and an assumed prefactor, with zero-point terms added and the lowest of our mechanisms, r²SCAN+rVV10 was 0.34 eV too low (36% of its size). On the same structures the error was 0.34 eV (37%) in HSE06-D3(BJ), 0.53 eV (56%) in rev-vdW-DF2, 0.40 eV (43%) in RPBE.", "In 94 random steps of this kind, a second search with two to four times the tries found a path more than 0.1 eV lower, or one with no barrier, in 6, where barriers averaged 1.0 eV. Six slower ones hadn't ended, and neither search can find a mechanism that wasn't among its routes.", "On our structures, mostly of non-metals, VASP's single points repeated 133 of r²SCAN+rVV10's barriers to 0.008 eV on average (1% of their mean size), and 159 reaction energies to 0.012 eV (1%). A finer k-mesh moved such values by under 0.01 eV on average (under 1%), and by 0.17 eV at most.", "Energies are electronic ones, extrapolated to no smearing, with no zero-point, thermal or entropy terms and no spin–orbit coupling. They hold for this slab and coverage, and the slab's size wasn't varied for this case."], "doubts": ["Some of these results are doubtful; see the notes after them."], "reacting_bonds": {"site_and_mechanism": "the group's H moves to a surface Si atom that is three or more bonds from its site, and its Si atom bonds to a surface Si atom that is two bonds from its site", "bonds_to_form": ["H148–Si8", "Si146–Si7"], "bonds_to_break": ["Si146–H148"]}, "outcome": "Two saddles were found on the path.", "values": [{"quantity": "barrier", "definition": "The energy of saddle 2 less that of the surface before the step. It's the path's largest rise from a minimum to a later saddle. In RPBE, another of the path's saddles or minima gives a larger value, which is the one given.", "eV": null}, {"quantity": "reverse barrier", "definition": "The energy of saddle 2 less that of the path's end. It's the largest such rise on the way back from the path's end. In RPBE, another of the path's saddles or minima gives a larger value, which is the one given.", "eV": null}, {"quantity": "reaction energy", "definition": "The energy of the path's end less that of the surface before the step. It's negative where the step releases energy. The product is the minimum in which this path ends, and may not be the lowest.", "eV": {"r²SCAN+rVV10": -0.87, "HSE06-D3(BJ)": -0.81, "rev-vdW-DF2": -0.75, "RPBE": -0.67}, "agreement": "The slab's 3 methods with dispersion agree on the sign, and span 0.12 eV, or 14% of r²SCAN+rVV10's value. RPBE, without dispersion, has the same sign as r²SCAN+rVV10.", "zero_point_term_to_add_eV": {"r²SCAN+rVV10": 0.01}}, {"quantity": "reaction energy to the lowest product found", "definition": "The same equation's energy, to the lowest product of a separate search over sites and conformers, which was built by rule and relaxed by DFT. No path to that product was calculated. This case's series take this value. Its route or site, before it relaxed: the group's Si atom bridges to a Si atom of the next dimer along the row, and what it loses takes that dimer's other atom. In it Si15 is bonded to Si27, Si146, Si16 and Si31; Si16 is bonded to H148, Si28, Si32 and Si15; Si146 is bonded to H149, Cl147, Si15 and Ge11; H148 is bonded to Si16.", "eV": {"r²SCAN+rVV10": -0.92, "HSE06-D3(BJ)": -0.85, "rev-vdW-DF2": -0.8, "RPBE": -0.82}, "agreement": "The slab's 3 methods with dispersion agree on the sign, and span 0.12 eV, or 13% of r²SCAN+rVV10's value. RPBE, without dispersion, has the same sign as r²SCAN+rVV10."}], "notes": ["The search met a form of the surface 0.04 eV below the one that it began from, and energies count from the lower. A state that doesn't share that form may be too high by about as much.", "Where two minima follow each other on the path, the saddle between them wasn't located. They can differ in conformation or in bonding.", "No rate is given, since the barrier or the vibrations that were calculated don't support one.", "HSE06-D3(BJ)'s values are less sure, since the program warned of the surface before the step, saddle 1, saddle 2 and the path's end (dispersion reference change)."], "states": {"about": "All of these are r²SCAN+rVV10's, unless a key names another method. An atom's number is its place in the cell, and a bonded neighbour is any atom within about 1.3 times the sum of the covalent radii, which at a saddle can be a mere contact. Energies count from the surface before the step, with any arriving gas far away. An imaginary wavenumber is from DFT's curvature along a direction that the optimiser's model gave, so its size is a lower limit. Stiff vibrations are the harmonic ones above 1300 cm⁻¹, of the atoms around the reacting bonds alone. Bader's charges are left out where their basins were doubtful, and on a slab with covalent bonds between like atoms, where their signs can mislead. Löwdin's are on another scale, and are too positive by the electrons that their orbitals miss, as their mean shows. A slab's gap and edges are those of the whole thin slab at its k-points, surface states and underside included, so they aren't the material's own. Those points omit Γ, so they can overstate even the slab's gap, and serve only to compare states. The dipole is the whole cell's, and is positive where its positive end is on top.", "in_order": [{"state": "the surface before the step", "is": "a minimum", "energy_eV": 0.0, "lengths_Å": {"H148–Si8": 4.9, "Si146–Si7": 4.89, "Si146–H148": 1.48}, "stiff_vibrations_per_cm": [2224, 2242], "bonded_neighbours_Å": {"Si7": "Si19 2.32, Si8 2.32, Si23 2.33", "Si8": "Si7 2.32, Si20 2.38, Si24 2.38", "Si146": "H149 1.48, H148 1.48, Cl147 2.08, Ge11 2.36", "H148": "Si146 1.48"}, "loewdin_charges_e": {"Si7": 0.23, "Si8": -0.11, "Si146": 0.68, "H148": -0.06, "mean of all atoms": 0.04}, "gap_eV": {"r²SCAN+rVV10": 0.65, "HSE06-D3(BJ)": 1.03}, "band_edges_from_the_vacuum_eV": {"r²SCAN+rVV10": {"highest_filled": -5.41, "lowest_empty": -4.76}, "HSE06-D3(BJ)": {"highest_filled": -5.59, "lowest_empty": -4.55}}, "dipole_e_Å": -0.4}, {"state": "the path's start", "is": "a minimum", "energy_eV": 0.01, "lengths_Å": {"H148–Si8": 5.09, "Si146–Si7": 4.34, "Si146–H148": 1.48}}, {"state": "saddle 1", "is": "a saddle", "energy_eV": 1.45, "lengths_Å": {"H148–Si8": 3.0, "Si146–Si7": 2.6, "Si146–H148": 1.53}, "angles_deg": {"Si146–H148–Si8": 123, "H148–Si146–Si7": 72}, "imaginary_wavenumber_per_cm": 145, "stiff_vibrations_per_cm": [1899, 2204], "bonded_neighbours_Å": {"Si7": "Si8 2.37, Si19 2.39, Si23 2.41, Si146 2.60", "Si8": "Si20 2.30, Si24 2.32, Si7 2.37", "Si146": "H149 1.48, H148 1.53, Cl147 2.19, Ge11 2.41, Si7 2.60", "H148": "Si146 1.53"}, "loewdin_charges_e": {"Si7": -0.07, "Si8": 0.26, "Si146": 0.61, "H148": -0.12, "mean of all atoms": 0.04}, "gap_eV": {"r²SCAN+rVV10": 0.64, "HSE06-D3(BJ)": 1.02}, "dipole_e_Å": -0.56}, {"state": "intermediate 1", "is": "a minimum", "energy_eV": 1.42, "lengths_Å": {"H148–Si8": 2.9, "Si146–Si7": 2.41, "Si146–H148": 1.55}}, {"state": "intermediate 2", "is": "a minimum", "energy_eV": 0.16, "lengths_Å": {"H148–Si8": 3.96, "Si146–Si7": 2.34, "Si146–H148": 1.48}, "other_bonds_since_the_reactants": "Ge11–Si146 parted"}, {"state": "saddle 2", "is": "a saddle", "energy_eV": 1.48, "lengths_Å": {"H148–Si8": 2.37, "Si146–Si7": 2.36, "Si146–H148": 1.63}, "angles_deg": {"Si146–H148–Si8": 120, "H148–Si146–Si7": 78}, "imaginary_wavenumber_per_cm": 222, "stiff_vibrations_per_cm": [1385, 2197], "bonded_neighbours_Å": {"Si7": "Si19 2.35, Si146 2.36, Si23 2.36, Si8 2.36", "Si8": "Si24 2.32, Si20 2.34, Si7 2.36", "Si146": "H149 1.48, H148 1.63, Cl147 2.18, Si7 2.36, Ge11 2.58", "H148": "Si146 1.63"}, "loewdin_charges_e": {"Si7": 0.01, "Si8": 0.25, "Si146": 0.57, "H148": -0.13, "mean of all atoms": 0.04}, "gap_eV": {"r²SCAN+rVV10": 0.54, "HSE06-D3(BJ)": 0.87}, "dipole_e_Å": -0.59}, {"state": "the path's end", "is": "a minimum", "energy_eV": -0.87, "lengths_Å": {"H148–Si8": 1.49, "Si146–Si7": 2.42, "Si146–H148": 3.97}, "stiff_vibrations_per_cm": [2174, 2181], "bonded_neighbours_Å": {"Si7": "Si23 2.34, Si8 2.40, Si146 2.42, Si19 2.42", "Si8": "H148 1.49, Si24 2.34, Si20 2.36, Si7 2.40", "Si146": "H149 1.49, Cl147 2.07, Si7 2.42, Ge11 2.45", "H148": "Si8 1.49"}, "loewdin_charges_e": {"Si7": -0.02, "Si8": 0.17, "Si146": 0.59, "H148": -0.03, "mean of all atoms": 0.04}, "gap_eV": {"r²SCAN+rVV10": 0.65, "HSE06-D3(BJ)": 1.03}, "dipole_e_Å": -0.38}]}, "structures": {"about": "Positions in Å of the reacting groups and the atoms that hold them, with the vacuum along +z. The slab is periodic in its plane, so two bonded atoms may be printed a cell apart. The minima and saddles are r²SCAN+rVV10's.", "the path's start": "Si7 8.28 3.85 15.24; Si8 10.49 3.79 14.54; Ge11 8.23 7.69 15.00; Si19 7.78 2.03 13.81; Si20 11.43 1.79 13.82; Si23 7.79 5.67 13.78; Si24 11.44 5.76 13.75; Si146 7.38 7.61 17.21; Cl147 5.35 7.17 17.03; H148 7.98 6.53 18.02; H149 7.49 8.91 17.91", "saddle 1": "Si7 8.31 3.92 15.19; Si8 10.60 3.80 14.56; Ge11 8.26 7.66 15.13; Si19 7.71 2.03 13.85; Si20 11.46 1.79 13.85; Si23 7.85 5.74 13.69; Si24 11.47 5.76 13.69; Si146 8.00 5.94 16.80; Cl147 5.84 5.69 16.61; H148 9.50 5.72 16.59; H149 7.99 6.10 18.27", "saddle 2": "Si7 8.20 3.84 14.97; Si8 10.55 3.96 14.69; Ge11 8.43 7.49 15.22; Si19 7.70 1.84 13.84; Si20 11.47 1.98 13.86; Si23 7.83 5.74 13.62; Si24 11.50 5.81 13.65; Si146 8.12 5.42 16.72; Cl147 5.97 5.78 16.82; H148 9.70 5.46 16.31; H149 8.34 5.16 18.17", "the path's end": "Si7 8.39 4.02 14.99; Si8 10.79 3.91 14.98; Ge11 8.39 7.47 15.05; Si19 7.78 1.93 13.92; Si20 11.42 1.98 13.78; Si23 7.86 5.74 13.49; Si24 11.47 5.72 13.67; Si146 7.81 5.70 16.64; Cl147 5.78 5.75 17.00; H148 11.36 3.94 16.36; H149 8.47 5.69 17.98"}, "notes_on_the_results": {"doubts": ["The program warned of the lowest product in HSE06-D3(BJ) (dispersion reference change).", "By intermediate 2, Ge11–Si146 parted too. The equation doesn't show that, and the energies include it.", "Another proposed path, which might be lower, came to nothing in DFT. A fragment took another site first."]}, "run_times": ["relaxations with the learned potential PET-MAD and D3(BJ) (149 atoms): 106 s on 8 vCPUs (AMD EPYC).", "r²SCAN+rVV10 relaxation in our DFT code, with the learned potential PET-MAD choosing the steps, 16 runs (149 atoms): 63 to 834 s each on 16 vCPUs (AMD EPYC, Intel Xeon).", "r²SCAN+rVV10 single point in our DFT code, with a search for lower electronic states, 27 runs (149 atoms): 131 to 1,240 s each on 16 vCPUs (AMD EPYC, Intel Xeon).", "search for the step's paths with the learned potential PET-MAD and D3(BJ) (149 atoms): 4,463 s on 16 vCPUs (Intel Xeon).", "r²SCAN+rVV10 search for saddles and their ends in our DFT code, with the learned potential PET-MAD choosing the steps, 2 runs (149 atoms): 5,029 to 6,101 s each on 16 vCPUs (AMD EPYC).", "rev-vdW-DF2 single point in our DFT code, with a search for lower electronic states, 2 runs (149 atoms): 102 to 200 s each on 16 vCPUs (AMD EPYC, Intel Xeon).", "RPBE single point in our DFT code, with a search for lower electronic states, 2 runs (149 atoms): 88 s each on 16 vCPUs (AMD EPYC, Intel Xeon).", "HSE06-D3(BJ) single point in our DFT code, with a search for lower electronic states, 2 runs (149 atoms): 24 to 27 s each on one H100.", "rev-vdW-DF2 single points on 3 structures in our DFT code, with a search for lower electronic states, 2 runs (149 atoms): 244 to 415 s each on 16 vCPUs (AMD EPYC, Intel Xeon).", "RPBE single points on 3 structures in our DFT code, with a search for lower electronic states, 2 runs (149 atoms): 222 to 234 s each on 16 vCPUs (AMD EPYC).", "HSE06-D3(BJ) single points on 3 structures in our DFT code, with a search for lower electronic states (149 atoms): 65 s on one H200.", "r²SCAN+rVV10 force constants by finite differences in our DFT code, 7 runs (149 atoms): 754 to 1,642 s each on 16 vCPUs (AMD EPYC, Intel Xeon).", "HSE06-D3(BJ) single points on 3 structures in our DFT code, with a search for lower electronic states (149 atoms): 97 s on one H100.", "search for the lowest product with the learned potential PET-MAD and D3(BJ) (149 atoms): 669 s on 16 vCPUs (AMD EPYC)."]}